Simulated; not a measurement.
{"formula": "BaAg2MgV2O8", "space_group": "P-3", "property": "surface energy and band edges", "of": {"face": "(1 0 -1 0)", "termination": "AgO (out of AgVO2), with VO (out of AgVO2) at 1.59 Å and O at 2.02 Å beneath it as cut"}, "method": {"name": "r²SCAN on a slab, with HSE06 for the band edges that are marked so", "program": "dft", "known_error": "In our tests on ten faces, ionisation energies were on average 0.4 eV off in HSE06 and 0.8 in r²SCAN, and up to 1.1 and 1.7 too low (MgO), and seven faces' affinities 0.3 and 0.4 eV off on average, and up to 0.9 and 1.2; the surface energy is untested."}, "notes": ["The cut isn't flat, but goes round some atoms.", "The cut breaks 10.1 Ag–O (2.33 to 2.42 Å), 10.1 Ba–O (2.86 to 3.18 Å) and 5.0 Mg–O (2.08 Å) bonds per nm², for the two new faces together.", "The slab is bare and stoichiometric. A learned potential (PET-OMat) chose its cut and starting positions, from which r²SCAN relaxed it, with its middle held. A reconstruction may have been missed.", "The remaining notes are on the crystal's structure and ground state.", "r²SCAN puts Cu's and Ag's filled d levels too high, so such a compound's gap is typically 0.8 to 1.5 eV too narrow, and can close."], "structure": {"cell": {"a": 5.509, "c": 7.215}, "sites": [["Ag", "2d", "1/3", "2/3", 0.3175], ["Ba", "1a", 0, 0, 0], ["Mg", "1b", 0, 0, 0.5], ["V", "2d", "1/3", "2/3", 0.7489], ["O", "2d", "1/3", "2/3", 0.9815], ["O", "6g", 0.0897, 0.3331, 0.6757]], "relaxed_in": "r²SCAN", "starting_structure": "a calculated one from the Materials Cloud three-dimensional crystals database, as copied in the data set Massive Atomic Diversity", "slab": {"atoms": 70, "thickness_A": 23.9, "surface_cell": {"a": 5.51, "b": 7.21, "gamma": 90.0}}}, "values": {"surface_energy_J_per_m2": 0.87, "ionisation_energy_eV": 6.5, "electron_affinity_eV": 3.24, "ionisation_energy_hse06_eV": 7.29, "electron_affinity_hse06_eV": 2.86, "gap_at_face_eV": 3.26, "tensile_surface_stress_averaged_over_directions_N_per_m": 0.2, "outer_atoms_move_out_from_slab_middle_A": {"Ag": -0.28, "O": -0.03}}, "ground_state": {"method": "r²SCAN", "program": "dft", "energy_above_hull_meV_per_atom": 0, "magnetic_order": "none"}, "notes_on_the_results": {"notes": ["Another cut of this face gives 0.77 J/m²."]}, "run_times": {"this_property": ["The learned potential PET-OMat, first guess at the structure, which DFT may not use (14 atoms): 10 s on 4 vCPUs (AMD EPYC).", "The learned potential PET-OMat, screening and relaxations of candidate slabs, 3 runs (at most 128 atoms): from 1.9 min (1 face) to 11 min (13 faces) on 16 vCPUs (AMD EPYC), summing to 20 min.", "r²SCAN relaxation in a fixed cell, 8 runs (cell with vacuum): from 26 s (42 atoms, 9 k-points, 7 steps) to 72 s (84 atoms, 6 k-points, 8 steps) on 16 vCPUs, summing to 5.7 min.", "r²SCAN single point, 13 runs: from 7 s (28 atoms, 48 k-points) to 40 s (84 atoms, 12 k-points, cell with vacuum) on 16 vCPUs, summing to 4.8 min.", "r²SCAN single point, 2 runs (14 atoms): 9 s (81 k-points) and 11 s (72 k-points) on 4 vCPUs.", "r²SCAN single point with band energies, 4 runs (cell with vacuum): from 50 s to 72 s (both of those: 70 atoms, 12 k-points, bands at 29 k-points) on 16 vCPUs, summing to 4.2 min.", "r²SCAN single point with band energies, 2 runs (14 atoms, bands at 1 k-point): 4 s (24 k-points) and 4 s (36 k-points) on 4 vCPUs (AMD EPYC).", "HSE06 single point with band energies (14 atoms, 24 k-points, bands at 2 k-points): 15 s on 16 vCPUs (AMD EPYC).", "HSE06 single point, 4 runs (cell with vacuum): from 54 s (42 atoms, 6 k-points) to 1.8 min (56 atoms, 4 k-points) on 16 vCPUs, summing to 5.5 min.", "Together these used 11 vCPU-hours.", "These runs were for 4 cuts of its faces together."]}}